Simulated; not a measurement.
{"formula": "Hg2Pt3O8", "space_group": "R-3m", "property": "band gap", "method": {"name": "HSE06, without phonons or spin–orbit coupling, but for the values that name the coupling", "program": "dft", "known_error": "We have no test on such crystals, and in our tests on nine compounds of Pd, Pt or Ir without moments, none an oxide, fluoride or chloride, HSE06 missed the measured gap by 0.3 eV on average, either way."}, "notes": ["The change that spin–orbit coupling makes to the gap is from HSE06 made self-consistent with it."], "values": {"band_gap_eV": 2.21, "gap_type": "direct", "valence_top_at": "Γ", "conduction_bottom_at": "Γ", "least_direct_gap_eV": 2.21, "band_gap_with_spin_orbit_eV": 2.16, "least_direct_gap_with_spin_orbit_eV": 2.16}, "structure": {"cell": {"a": 6.202, "c": 15.686}, "sites": [["Hg", "6c", 0, 0, 0.3564], ["Pt", "9d", 0.5, 0, 0.5], ["O", "6c", 0, 0, 0.1053], ["O", "18h", 0.147, 0.853, 0.2364]], "relaxed_in": "r²SCAN", "starting_structure": "a guess, made by putting other elements into another crystal's structure, and relaxing or resizing it with learned potentials"}, "ground_state": {"method": "r²SCAN", "program": "dft", "energy_above_hull_meV_per_atom": 0, "band_gap_eV": 1.02, "band_gap_with_spin_orbit_eV": 0.99, "magnetic_order": "none"}, "run_times": {"this_property": ["HSE06 single point with band energies (13 atoms, 108 k-points, bands at 1 k-point): 60 s on 16 vCPUs (Intel Xeon).", "HSE06 single point (13 atoms, 3×3×3 k-mesh): 9 s on 16 vCPUs (Intel Xeon).", "HSE06+SOC single point (13 atoms, 3×3×3 k-mesh): 45 s on 16 vCPUs (Intel Xeon).", "Together these used 30 vCPU-minutes."]}}